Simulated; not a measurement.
{"formula": "TiV2Se4", "space_group": "Fdd2", "property": "magnetocrystalline anisotropy and orbital moments", "method": {"name": "r²SCAN with spin–orbit coupling, in the projected form, by second variation, without the spins' canting", "program": "dft", "known_error": "Our tests hardly cover such a crystal, and so don't give its error. r²SCAN has no unique form for spins that can tilt. On 60 random magnets with small cells, in the DFT code but with older PAW data and coarser k-meshes, the spin–orbit part in its multicollinear form, which we trust less, differed from the projected form's by a median of 21%, and had the other sign for 6."}, "notes": ["In the calculated order, spins are opposed in all of the V–V pairs at 3.75 Å and in none at 4.61 Å. The real crystal's pattern can be another.", "The anisotropy is for 0 K, and includes the dipolar energy. We haven't tested the orbital moments against measurements.", "The remaining notes are on the crystal's structure and ground state.", "r²SCAN can choose the wrong magnetic order, or give one to a crystal that really has none."], "caution": "Some of these results are doubtful; see the notes after them.", "structure": {"cell": {"a": 11.91, "b": 12.646, "c": 7.482}, "sites": [["Ti", "8a", 0, 0, 0], ["V", "16b", 0.0033, 0.2429, 0.7854], ["Se", "16b", 0.1218, 0.3297, 0.0312], ["Se", "16b", 0.1235, 0.0843, 0.2813]], "relaxed_in": "r²SCAN", "starting_structure": "a calculated one from the Alexandria database"}, "values": {"anisotropy_constant_MJ_per_m3": 0.068, "anisotropy_energy_meV_per_magnetic_atom": 0.03, "easy_axis": "a", "hard_axis": "b", "direction_is_clear_of_the_known_error": false, "orbital_moments_μB": {"spins along a": {"V": -0.017}, "spins along c": {"V": -0.013}}}, "ground_state": {"method": "r²SCAN", "program": "dft", "energy_above_hull_meV_per_atom": 21, "magnetic_order": "antiferromagnetic"}, "notes_on_the_results": {"notes": ["These values belong to the calculated collinear order, which may well not be the real one, and another order would have others. With no atom moved, an order that alternates from cell to cell lies 1.9 meV per V lower than the order that the search found.", "These values may be far off, even in sign, since it is an insulator whose V has 2 of one spin's d orbitals, and none of the other's, over 80% full.", "Spin–orbit coupling is added to the collinear state by second variation. In r²SCAN the spin moments within atomic spheres are V ±2.18 μB. Without spin–orbit coupling, and on a rough k-mesh, the gap is about 0.5 eV.", "The easiest direction comes out as a. Spins along c cost 0.0298 meV per magnetic atom more, and along b, the hardest, 0.0322. The barrier between the first two is K = 0.068 MJ/m³, to within about 0.043 from the k-points and their smearing. K is too near its error, so which direction is easier isn't settled.", "In meV per magnetic atom, the energy along c less that along a is made of +0.0143 from spin–orbit coupling in second variation and +0.0155 from the dipolar fields between the atoms (without a sample's shape). Half the change in each element's spin–orbit energy is Ti +0.0038, V −0.0026, Se +0.0125. That splits what two elements cause together equally between them, and would add up to the first part if second order were exact.", "Orbital moments are means over a site's atoms, projected on orthogonalised (Löwdin) atomic orbitals, in second variation, and positive where parallel to the atom's spin.", "The dipolar part is summed over the spin density of the run without spin–orbit coupling. It leaves out each atom's field on itself, taking an atom to be all the points that lie nearest to it. With touching spheres as the atoms, it would be +0.0146 meV per magnetic atom, in place of +0.0155.", "In its projected form, r²SCAN sees the spin density only along the direction that is being tested, so a tilt of the spins away from that direction has no exchange field. Symmetry lets the spins cant when they lie along some of these directions. The projected form leaves out the energy of that canting, which can exceed the whole anisotropy, and reverse its sign. Second variation in the multicollinear form, which includes canting but can also give an ion a false anisotropy, above all one of spin ½, would make the whole energy along c less that along a +0.0309 meV per magnetic atom, in place of +0.0298.", "The finest k-mesh has 504 points, with a smearing of 0.05 eV. The directions are compared by their free energies at that smearing. The PAW data and the cutoff, of 495 eV, are the defaults of the DFT code.", "The remaining notes are on the crystal's structure and ground state.", "The crystal's relaxation began in space group Cc with 14 atoms in the primitive cell, and ended within 0.03 Å of the higher symmetry of space group Fdd2.", "Without a U, the gap in r²SCAN of a compound with moments on an open d shell can be several times too narrow."]}, "run_times": {"this_property": ["r²SCAN single point (14 atoms, 63 k-points, spin-polarised): 55 s on 4 vCPUs (Intel Xeon).", "NumPy and SciPy, dipolar sum over the spin density: 12 s on 4 vCPUs (Intel Xeon).", "r²SCAN single point with force-theorem magnetic anisotropy, continued from the converged state, 2 runs (14 atoms, 63 k-points, 504-point k-mesh for the non-self-consistent bands, spin-polarised): 9.4 to 13 min each on 4 vCPUs (Intel Xeon).", "Together these used 94 vCPU-minutes."]}}